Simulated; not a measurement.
{"formula": "Ho5Mg24", "space_group": "I-43m", "property": "surface energy and work function", "of": {"face": "(1 0 0)", "terminations": ["half a plane of Mg, with Ho at 0.37 Å beneath it as cut", "half a plane of Mg, with 4 Mg at 0.64 Å beneath it as cut"]}, "method": {"name": "r²SCAN on a slab", "program": "our DFT code", "known_error": "In our r²SCAN tests, work functions were 0.2 eV too low on average and up to 0.7 (37 faces of 16 crystals), and five elements' mean surface energies within 21% of measurement; compounds' are untested."}, "notes": ["The surface stress is rough: in our test on one face of a metal, it went from 0.8 to 1.9 N/m with the mesh and the thickness.", "The cut leaves half of one plane on each side, and a face that ends in a whole plane can have very different values.", "The cut breaks 26.3 Mg–Mg (2.86 to 3.40 Å), 14.3 Ho–Mg (3.22 to 3.64 Å) and 1.6 Ho–Ho (3.62 Å) bonds per nm², for the two new faces together.", "The slab's two sides differ, so its energy and stress are their means, and any pair of numbers is in the order of the terminations.", "The slab is bare and stoichiometric. A learned potential (PET-OMat) chose its cut and starting positions, from which r²SCAN relaxed it, with its middle held. A reconstruction may have been missed, and no other thickness was tried.", "The remaining notes are on the crystal's structure and ground state.", "Ho is calculated as trivalent, with its 4f electrons held in the core, so their moment and levels are left out. Its PAW file is pslibrary's, regenerated with an added f projector that was set by agreement with VASP."], "caution": "Some of these results are doubtful; see the notes after them.", "structure": {"cell": {"a": 11.207}, "sites": [["Ho", "2a", 0, 0, 0], ["Ho", "8c", 0.1867, 0.1867, 0.1867], ["Mg", "24g", 0.0901, 0.0901, 0.7188], ["Mg", "24g", 0.1436, 0.1436, 0.4674]], "relaxed_in": "r²SCAN", "starting_structure": "a calculated one from the Materials Project", "slab": {"atoms": 58, "thickness_A": 11.2, "surface_cell": {"a": 11.21, "b": 11.21, "gamma": 90.0}}}, "values": {"mean_surface_energy_J_per_m2": 0.92, "work_function_eV": [3.17, 3.49], "mean_tensile_surface_stress_averaged_over_directions_N_per_m": 0.5, "outer_atoms_move_out_from_slab_middle_A": [{"Mg": 0.08}, {"Mg": -0.08}]}, "ground_state": {"method": "r²SCAN", "program": "our DFT code", "energy_above_hull_meV_per_atom": 4, "magnetic_order_without_4f_moments": "none"}, "notes_on_the_results": {"notes": ["Relaxing moves Mg atoms by up to 2.0 Å, so the values are of a face that has rearranged, and may no longer end as it was cut.", "Another cut of this face gives 0.9 J/m², as the mean of its two sides.", "Another cut of this face gives 0.99 J/m²."]}, "run_times": {"this_property": ["The learned potential PET-OMat, first guess at the structure, which DFT may not use (29 atoms): 28 s on 4 vCPUs (AMD EPYC).", "The learned potential PET-OMat, screening and relaxations of candidate slabs, 4 runs: from 56 s (at most 112 atoms, 1 face) to 2.1 min (at most 112 atoms, 4 faces) on 16 vCPUs, summing to 6.0 min.", "Our DFT code, r²SCAN relaxation in a fixed cell, 6 runs (cell with vacuum): from 45 s (58 atoms, 16 k-points, 4 steps) to 9.2 min (87 atoms, 12 k-points, 5 steps) on 16 vCPUs, summing to 16 min.", "Our DFT code, r²SCAN single point, 9 runs: from 37 s (58 atoms, 25 k-points, cell with vacuum) to 7.0 min (87 atoms, 24 k-points, cell with vacuum) on 16 vCPUs, summing to 29 min.", "Together these used 14 vCPU-hours.", "These runs were for 6 cuts of its faces together."]}}